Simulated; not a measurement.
{"formula": "Ba2ScVO6", "space_group": "Fm-3m", "property": "band gap under pressure", "method": {"name": "r²SCAN, from cells of slightly less and more volume with the shape and atoms relaxed, at 0 K", "program": "dft", "known_error": "In our tests of r²SCAN on nine mostly stiff crystals without moments, the gap's dE/d ln V was on average 1.0 eV from the measured one and its dE/dP 7 meV per GPa, though a soft crystal's error per GPa can be many times that."}, "notes": ["The remaining notes are on the crystal's structure and ground state.", "The gap in r²SCAN is typically 20 to 30% too narrow, by our tests."], "structure": {"cell": {"a": 8.047}, "sites": [["Ba", "8c", 0.25, 0.25, 0.25], ["Sc", "4a", 0, 0, 0], ["V", "4b", 0.5, 0.5, 0.5], ["O", "24e", 0.2638, 0, 0]], "relaxed_in": "r²SCAN", "starting_structure": "a calculated one from the Alexandria database"}, "values": {"gap_slope_with_pressure_meV_per_GPa": 12.1, "gap_slope_with_log_volume_eV": -1.99, "least_direct_gap_slope_with_log_volume_eV": -2.03, "hydrostatic_bulk_modulus_GPa": 165}, "ground_state": {"method": "r²SCAN", "program": "dft", "energy_above_hull_meV_per_atom": 83, "band_gap_eV": 1.67, "magnetic_order": "none"}, "notes_on_the_results": {"notes": ["With 2% less and more volume (steps of 0.02 in ln V), and the shape and atoms relaxed, the pressure changes by +3.44 and −3.14 GPa, which is a bulk modulus of 165 GPa.", "The r²SCAN gap changes by +40 meV when squeezed and by −40 meV when stretched, so dE/d ln V is −1.99 eV and dE/dP is 12.1 meV per GPa.", "The least direct gap changes by +41 meV when squeezed and by −40 meV when stretched, so its dE/d ln V is −2.03 eV and its dE/dP is 12.4 meV per GPa."]}, "run_times": {"this_property": ["r²SCAN relaxation in a fixed cell, 3 runs (10 atoms, 7×7×7 k-mesh): from 13 s (1 step) to 22 s (3 steps) on 4 vCPUs (Intel Xeon), summing to 55 s.", "r²SCAN single point with band energies, 3 runs (10 atoms, 4×4×4 k-mesh, bands at 23 k-points): 7 to 8 s each on 4 vCPUs (Intel Xeon), summing to 23 s.", "Together these used 5.2 vCPU-minutes."]}}